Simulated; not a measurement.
{"film": "silicon-rich hydrogenated amorphous silicon nitride (SiN:H) with 13% H", "gas": "H₂", "bond": "Si–Si", "reaction": "Si–Si + H₂ → Si–H + H–Si", "method": "Plane-wave PAW DFT in VASP 6.6.1, at Γ, in fixed periodic cells with one molecule and no spin. The learned potential PET-MAD, with D3(BJ), proposed paths from each bond's roomiest sides, chose the bonds that DFT repeats, and chose the optimiser's steps. r²SCAN+rVV10 converged every minimum and saddle on its own forces at 400 eV, and relaxed down both sides of each saddle. Vibrations, and the energies that an outcome or a doubt quotes, are also at those settings. The other energies are single points at those structures, at 600 eV and with harder PAW datasets for most non-metals, in r²SCAN+rVV10, r²SCAN, rev-vdW-DF2 and PBE0-D3(BJ), of which the last three may prefer other structures. The top and the products were also tried as a triplet and with opposed spins, in r²SCAN+rVV10.", "cells": "The film is modelled by 5 periodic cells, with no surface, which were chosen from 12 for a low energy and a wide gap. Each was built from chosen groups, with no dangling bond, by Wooten, Winer and Weaire's bond switching on our own rough springs, at a chosen 2.6 g/cm³, so its chemistry is assumed, and a deposited film has more defects. The learned potential PET-MAD-S 1.6 then relaxed each, with or without a brief anneal, and kept whichever of 50 or more local disturbances lowered it, and r²SCAN+rVV10 relaxed it to zero stress. This record uses 3 of them, with their atoms relaxed again in VASP.", "atoms_in_a_cell": {"Si": 52, "N": 56, "H": 16}, "check_against_measurements": "These reactions missed our check against the literature, which is thin, and covers only H₂O and H₂ at Si–O, Ge–O, Si–Si and Si–N. With zero-point energies, r²SCAN+rVV10's lowest energies of reaction were 0.5 to 1.6 eV under four measured enthalpies, in silica, a sodium silicate and amorphous silicon, with one sign right. That mean error of 1.1 eV, or 530% of their size, misses both our first mark of 35% and the looser 0.3 eV that replaced it. Looking afterwards, we found each measured value between our lowest and typical ones, so these quickly made cells' most strained bonds are probably weaker than those that such measurements see. Only two of three measured orders were right, as H₂ came out harder to free from silicon than from its nitride. Two barriers met their mark of 25% on average, which says little: H₂'s release from silicon was 36% too high, and SiO₂'s typical barrier for H₂O matched a value that a model only extrapolates from the growth of cracks.", "known_errors": "In 14 such reactions of small molecules, all four functionals put the top too low against CCSD(T), by 0.16 to 0.23 eV on average (12 to 18%). So their agreement doesn't bound the error, and a rate may be 10³ to 10⁴ times too high at 25 °C, though tunnelling would raise the true one. Their energies of reaction were 0.03 to 0.05 eV off (4 to 8%). At 26 bonds in films, none of them a sulphide or selenide, our second DFT code agreed in r²SCAN+rVV10 to about 0.01 eV (1 to 2%). So did a 2×2×2 mesh, but for In₂O₃ and silicon's Si–Si, where it was 0.05 to 0.08 eV higher (3 to 13%). The search can miss the molecule's lowest pose near a bond, which leaves a barrier too low. The rest is by the learned potential. In a cell twice as wide, tops moved by 0.05 eV on average (3%) and products by 0.08 eV (13%), mostly down. The choice of random bonds leaves a typical value unsure by about 0.2 eV (11% of a top, and 27% of an energy of reaction), and a lowest value depends on these cells' few most strained bonds. In eight cases of silicon's compounds with no metal, a search with twice the effort moved no lowest or median top or energy of reaction by over 0.07 eV (7% of their mean size).", "definitions": "The molecule H–Y splits across one of the film's bonds M–X, to give M–Y and X–H. Here M is Si, X is Si, and Y is the molecule's other H. Energies over the free gas include the strain of making room in a cell of fixed volume, which a surface would spare, and which can outweigh the bonds' own energies in a dense film or for a large molecule. The molecule reacts alone, inside the film. A second molecule, a surface, a charge or a radical can lower the barrier greatly. Other reactions, as where H goes to an atom that isn't bonded to M, weren't searched, and may be easier or end lower. These products too may lie lower once they have moved further apart. The top is the path's highest saddle, and the barrier counts from the lowest minimum found before it, which is usually the intact molecule near the bond or bound to M. Its way through the film to that minimum isn't included, and may be the slower step. The potential also proposed other forms of the molecule and of the products near the path's two ends, and the ways between those and the path weren't followed. The energy of reaction is that of the products' lowest form found. Where the film relaxed lower once the gas was taken away, energies count from that. Rates are for one bond, by harmonic transition-state theory, with no tunnelling or back reaction. Only the molecule, M, X and X's own H vibrate, none more softly than 60 cm⁻¹. A prefactor goes with the barrier as given, and so holds the zero-point term. The rate at 1 bar is the rate once there times the chance that a molecule is there, in equilibrium with an ideal gas, and free energies have each gas at 1 bar. The film needn't last at these temperatures.", "search": "The cells have 96 such bonds, counting each from both ends. The potential searched 24 at random, and 24 more whose tops or products were their cell's lowest in a quicker look at the rest. At the random ones it found a saddle at 17, products that didn't last at 6 and no path at 1. Those counts aren't DFT's.", "summary_eV": {"the lowest top over the free gas": {"r²SCAN+rVV10": 1.35, "r²SCAN": 1.44, "rev-vdW-DF2": 1.46, "PBE0-D3(BJ)": 1.29}, "the barrier at the bond with the lowest top": {"r²SCAN+rVV10": 1.46, "r²SCAN": 1.45, "rev-vdW-DF2": 1.58, "PBE0-D3(BJ)": 1.46}, "the lowest energy of reaction": {"r²SCAN+rVV10": -1.85, "r²SCAN": -1.75, "rev-vdW-DF2": -1.68, "PBE0-D3(BJ)": -1.8}, "a typical top over the free gas": {"r²SCAN+rVV10": 2.41, "r²SCAN": 2.52, "rev-vdW-DF2": 2.38, "PBE0-D3(BJ)": 2.39, "note": "It's over 3 bonds. A doubt at one of them: The path's stretches weren't all joined by saddles' own descents, so it may have a further hump. A doubt at one of them: The path's stretches weren't all joined by saddles' own descents, so it may have a further hump."}, "a typical barrier": {"r²SCAN+rVV10": 1.91, "r²SCAN": 1.91, "rev-vdW-DF2": 1.89, "PBE0-D3(BJ)": 1.99, "note": "It's over 3 bonds. A doubt at one of them: The path's stretches weren't all joined by saddles' own descents, so it may have a further hump. A doubt at one of them: The path's stretches weren't all joined by saddles' own descents, so it may have a further hump."}, "a typical energy of reaction": {"r²SCAN+rVV10": 0.17, "r²SCAN": 0.25, "rev-vdW-DF2": 0.36, "PBE0-D3(BJ)": 0.02, "note": "It's over 3 bonds."}}, "methods_agree_on": {"the sign of the lowest energy of reaction": true, "the sign of a typical energy of reaction": true, "the order of the bonds' tops": false, "the order of their energies of reaction": false}, "bonds": [{"cell": 1, "atoms_M_and_X": [6, 17], "chosen_for": "being typical", "outcome": "The path has one saddle.", "over_the_free_gas_and_the_bare_film_eV": {"before the top": {"r²SCAN+rVV10": -0.07, "r²SCAN": 0.04, "rev-vdW-DF2": -0.06, "PBE0-D3(BJ)": -0.13}, "top": {"r²SCAN+rVV10": 2.23, "r²SCAN": 2.34, "rev-vdW-DF2": 2.23, "PBE0-D3(BJ)": 2.22}, "products": {"r²SCAN+rVV10": 0.03, "r²SCAN": 0.09, "rev-vdW-DF2": 0.27, "PBE0-D3(BJ)": -0.21}}, "barrier_eV": {"r²SCAN+rVV10": 2.3, "r²SCAN": 2.3, "rev-vdW-DF2": 2.3, "PBE0-D3(BJ)": 2.36}, "r²SCAN+rVV10": {"zero-point_energies_to_add_eV": {"before the top": 0.08, "top": 0.1, "products": 0.24}, "top's_imaginary_wavenumber_with_the_rest_of_the_film_held_per_cm": 1227, "bare_film": {"M's_neighbours_Å": "H 1.48, N 1.74, N 1.81, Si 2.43", "X's_neighbours_Å": "N 1.75, N 1.80, N 1.81, Si 2.43", "angles_at_X_from_M_degrees": [91, 98, 145], "distances_Å": {"M–X": 2.43}, "Bader_charges": {"M": 2.26, "X": 2.22}, "gap_at_Γ_eV": {"r²SCAN+rVV10": 2.51, "PBE0-D3(BJ)": 3.99}}, "before the top": {"distances_Å": {"M–X": 2.43, "M–Y": 3.14, "Y–H": 0.75, "X–H": 3.79}, "Bader_charges": {"M": 2.26, "X": 2.22, "Y": -0.02, "H": 0.01}, "Y's_neighbours_Å": "H 0.75", "gap_at_Γ_eV": {"r²SCAN+rVV10": 2.5, "PBE0-D3(BJ)": 3.98}}, "top": {"distances_Å": {"M–X": 2.78, "M–Y": 1.7, "Y–H": 1.19, "X–H": 1.84}, "Bader_charges": {"M": 2.79, "X": 2.53, "Y": -0.48, "H": -0.44}, "other_bonds_changed": {"made": {"Si(M)–H(H)": 1}}, "gap_at_Γ_eV": {"r²SCAN+rVV10": 2.32, "PBE0-D3(BJ)": 3.79}}, "products": {"distances_Å": {"M–X": 3.34, "M–Y": 1.45, "Y–H": 1.72, "X–H": 1.46}, "Bader_charges": {"M": 2.87, "X": 2.98, "Y": -0.65, "H": -0.67}, "Y's_neighbours_Å": "Si 1.45", "gap_at_Γ_eV": {"r²SCAN+rVV10": 2.76, "PBE0-D3(BJ)": 4.21}}, "atoms_about_M_at_the_top_Å": "Si(M) 0.00 0.00 0.00; H -0.93 -0.63 -0.94; H(H) 0.09 1.55 -0.55; H(Y) 0.48 0.82 -1.40; N 1.65 -0.38 0.31; N -0.81 -0.75 1.56; Si(X) -0.26 2.62 0.90; Si 2.05 -2.00 0.76; Si 3.07 0.58 0.02; N -1.80 2.20 1.68; N 1.23 2.62 1.79; N 2.83 2.24 -0.37; N -0.29 4.30 0.28; Si -1.88 2.60 3.42; Si -1.58 5.29 1.01", "rates": {"25 °C": {"log10_prefactor_per_s": 11.7, "log10_rate_once_there_per_s": -27.2, "log10_rate_at_1_bar_per_s": -31.9, "its_range_over_the_methods": [-33.7, -31.8], "free_energy_of_reaction_eV": 0.58}, "400 °C": {"log10_prefactor_per_s": 11.4, "log10_rate_once_there_per_s": -5.9, "log10_rate_at_1_bar_per_s": -10.6, "its_range_over_the_methods": [-11.4, -10.5], "free_energy_of_reaction_eV": 1.1}, "900 °C": {"log10_prefactor_per_s": 11.1, "log10_rate_once_there_per_s": 1.2, "log10_rate_at_1_bar_per_s": -3.3, "its_range_over_the_methods": [-3.8, -3.3], "free_energy_of_reaction_eV": 1.81}}}}, {"cell": 1, "atoms_M_and_X": [7, 45], "chosen_for": "a low top", "outcome": "The path has one saddle. The barrier counts from another minimum of the molecule's, which lies 1.51 eV under the path's start.", "over_the_free_gas_and_the_bare_film_eV": {"before the top": {"r²SCAN+rVV10": -0.15, "r²SCAN": -0.04, "rev-vdW-DF2": -0.16, "PBE0-D3(BJ)": -0.19}, "top": {"r²SCAN+rVV10": 1.82, "r²SCAN": 1.94, "rev-vdW-DF2": 1.75, "PBE0-D3(BJ)": 1.82}, "products": {"r²SCAN+rVV10": -0.18, "r²SCAN": -0.08, "rev-vdW-DF2": -0.07, "PBE0-D3(BJ)": -0.19}}, "barrier_eV": {"r²SCAN+rVV10": 1.97, "r²SCAN": 1.98, "rev-vdW-DF2": 1.91, "PBE0-D3(BJ)": 2.01}, "r²SCAN+rVV10": {"zero-point_energies_to_add_eV": {"before the top": 0.04, "top": 0.12, "products": 0.23}, "top's_imaginary_wavenumber_with_the_rest_of_the_film_held_per_cm": 1320, "bare_film": {"M's_neighbours_Å": "N 1.75, N 1.77, N 1.78, Si 2.26", "X's_neighbours_Å": "N 1.71, N 1.72, N 1.75, Si 2.26", "angles_at_X_from_M_degrees": [96, 109, 122], "distances_Å": {"M–X": 2.26}, "Bader_charges": {"M": 2.72, "X": 1.92}, "gap_at_Γ_eV": {"r²SCAN+rVV10": 2.51, "PBE0-D3(BJ)": 3.99}}, "before the top": {"distances_Å": {"M–X": 2.26, "M–Y": 3.41, "Y–H": 0.75, "X–H": 6.19}, "Bader_charges": {"M": 2.6, "X": 2.04, "Y": 0.0, "H": -0.01}, "Y's_neighbours_Å": "H 0.75", "gap_at_Γ_eV": {"r²SCAN+rVV10": 2.51, "PBE0-D3(BJ)": 3.99}}, "top": {"distances_Å": {"M–X": 2.76, "M–Y": 1.49, "Y–H": 3.04, "X–H": 1.93}, "Bader_charges": {"M": 2.83, "X": 2.11, "Y": -0.67, "H": 0.15}, "gap_at_Γ_eV": {"r²SCAN+rVV10": 2.48, "PBE0-D3(BJ)": 3.92}}, "products": {"distances_Å": {"M–X": 3.27, "M–Y": 1.48, "Y–H": 3.36, "X–H": 1.41}, "Bader_charges": {"M": 2.95, "X": 3.03, "Y": -0.65, "H": -0.72}, "Y's_neighbours_Å": "Si 1.48", "gap_at_Γ_eV": {"r²SCAN+rVV10": 2.51, "PBE0-D3(BJ)": 4.0}}, "atoms_about_M_at_the_top_Å": "Si(M) 0.00 0.00 0.00; H(Y) 0.57 0.97 0.98; N 1.37 -0.99 -0.60; N -0.30 1.17 -1.32; N -1.00 -0.95 1.31; H(H) -2.01 0.15 -0.41; H 0.09 2.10 -1.12; Si(X) -1.78 -1.32 -1.64; Si -0.02 -2.07 2.12; N 1.60 -1.40 2.14; Si -0.21 0.69 -2.96; Si -2.70 -1.15 0.97; N -3.04 0.55 0.26; H -0.07 3.21 0.41; N -1.01 -0.84 -3.10; N -1.81 -3.04 -1.38; N -3.46 -0.90 -1.97; Si -3.97 0.55 -1.34; Si -3.12 -3.06 -0.23; Si -2.34 -4.02 -2.68", "rates": {"25 °C": {"log10_prefactor_per_s": 9.8, "log10_rate_once_there_per_s": -23.6, "log10_rate_at_1_bar_per_s": -25.2, "its_range_over_the_methods": [-27.2, -24.0], "free_energy_of_reaction_eV": 0.35}, "400 °C": {"log10_prefactor_per_s": 9.8, "log10_rate_once_there_per_s": -5.0, "log10_rate_at_1_bar_per_s": -7.5, "its_range_over_the_methods": [-8.4, -7.0], "free_energy_of_reaction_eV": 0.86}, "900 °C": {"log10_prefactor_per_s": 9.6, "log10_rate_once_there_per_s": 1.2, "log10_rate_at_1_bar_per_s": -1.5, "its_range_over_the_methods": [-2.0, -1.2], "free_energy_of_reaction_eV": 1.54}}}, "doubts": ["Some of these results are doubtful; see the notes after them."], "notes_on_the_results": {"doubts": ["The path's stretches weren't all joined by saddles' own descents, so it may have a further hump."]}}, {"cell": 1, "atoms_M_and_X": [10, 13], "chosen_for": "low products", "outcome": "The path has 2 saddles. The products' lowest form is 1.68 eV under the path's own end.", "over_the_free_gas_and_the_bare_film_eV": {"before the top": {"r²SCAN+rVV10": -0.07, "r²SCAN": 0.05, "rev-vdW-DF2": -0.06, "PBE0-D3(BJ)": -0.12}, "top": {"r²SCAN+rVV10": 3.09, "r²SCAN": 3.2, "rev-vdW-DF2": 3.0, "PBE0-D3(BJ)": 2.89}, "products": {"r²SCAN+rVV10": -0.57, "r²SCAN": -0.47, "rev-vdW-DF2": -0.41, "PBE0-D3(BJ)": -0.6}}, "barrier_eV": {"r²SCAN+rVV10": 3.16, "r²SCAN": 3.15, "rev-vdW-DF2": 3.07, "PBE0-D3(BJ)": 3.01}, "r²SCAN+rVV10": {"zero-point_energies_to_add_eV": {"before the top": 0.07, "top": 0.24, "products": 0.22}, "top's_imaginary_wavenumber_with_the_rest_of_the_film_held_per_cm": 451, "each_step's_start,_saddle_and_end_over_the_path's_start,_at_the_search's_settings,_eV": [[0.0, 3.16, 2.59], [2.59, 3.03, 1.17]], "bare_film": {"M's_neighbours_Å": "N 1.76, N 1.76, N 1.78, Si 2.37", "X's_neighbours_Å": "N 1.77, N 1.80, N 1.81, Si 2.37", "angles_at_X_from_M_degrees": [98, 98, 117], "distances_Å": {"M–X": 2.37}, "Bader_charges": {"M": 2.43, "X": 2.12}, "gap_at_Γ_eV": {"r²SCAN+rVV10": 2.51, "PBE0-D3(BJ)": 3.99}}, "before the top": {"distances_Å": {"M–X": 2.37, "M–Y": 5.56, "Y–H": 0.75, "X–H": 3.69}, "Bader_charges": {"M": 2.44, "X": 2.12, "Y": -0.01, "H": -0.01}, "Y's_neighbours_Å": "H 0.75", "gap_at_Γ_eV": {"r²SCAN+rVV10": 2.51, "PBE0-D3(BJ)": 4.0}}, "top": {"distances_Å": {"M–X": 2.37, "M–Y": 3.29, "Y–H": 0.75, "X–H": 1.89}, "Bader_charges": {"M": 2.45, "X": 2.09, "Y": -0.1, "H": -0.01}, "gap_at_Γ_eV": {"r²SCAN+rVV10": 2.49, "PBE0-D3(BJ)": 3.97}}, "products": {"distances_Å": {"M–X": 3.49, "M–Y": 1.46, "Y–H": 3.52, "X–H": 1.47}, "Bader_charges": {"M": 2.97, "X": 2.94, "Y": -0.71, "H": -0.66}, "Y's_neighbours_Å": "Si 1.46", "gap_at_Γ_eV": {"r²SCAN+rVV10": 2.52, "PBE0-D3(BJ)": 4.01}}, "atoms_about_M_at_the_top_Å": "Si(M) 0.00 0.00 0.00; N 0.67 -1.19 -1.11; N 0.47 1.66 0.37; N -0.07 -0.82 1.57; Si(X) -1.98 0.26 -1.28; Si -0.51 2.14 1.83; Si -0.11 -1.19 -2.72; Si -0.97 -2.36 1.55; Si -0.40 0.24 2.96; N -3.13 -0.02 0.17; N -1.82 -1.18 -2.28; H(Y) -2.65 1.88 -0.57; Si -3.07 -1.74 0.55; N -2.13 2.57 1.31; N -1.92 1.59 -2.63; H(H) -3.24 1.64 -0.96; N -0.90 3.61 -0.93; Si -3.47 1.40 1.31; Si -2.12 3.28 -2.14; Si -2.13 3.94 0.22; N -3.43 3.77 -1.03; H -5.02 1.69 -1.44; N -4.77 2.57 0.99; Si -4.94 2.96 -0.68", "rates": {"25 °C": {"log10_prefactor_per_s": 9.3, "log10_rate_once_there_per_s": -44.1, "log10_rate_at_1_bar_per_s": -48.7, "its_range_over_the_methods": [-50.5, -45.3], "free_energy_of_reaction_eV": -0.04}, "400 °C": {"log10_prefactor_per_s": 10.2, "log10_rate_once_there_per_s": -13.4, "log10_rate_at_1_bar_per_s": -18.0, "its_range_over_the_methods": [-18.8, -16.5], "free_energy_of_reaction_eV": 0.47}, "900 °C": {"log10_prefactor_per_s": 10.4, "log10_rate_once_there_per_s": -3.2, "log10_rate_at_1_bar_per_s": -7.6, "its_range_over_the_methods": [-8.1, -6.8], "free_energy_of_reaction_eV": 1.16}}}}, {"cell": 1, "atoms_M_and_X": [13, 10], "chosen_for": "low products", "outcome": "r²SCAN+rVV10's search for the path failed here. The products fell back. A separate relaxation, from the potential's products, did converge, and only those products are given.", "over_the_free_gas_and_the_bare_film_eV": {"products": {"r²SCAN+rVV10": -1.85, "r²SCAN": -1.75, "rev-vdW-DF2": -1.68, "PBE0-D3(BJ)": -1.8}}, "r²SCAN+rVV10": {"zero-point_energies_to_add_eV": {"products": 0.21}, "bare_film": {"M's_neighbours_Å": "N 1.77, N 1.80, N 1.81, Si 2.37", "X's_neighbours_Å": "N 1.76, N 1.76, N 1.78, Si 2.37", "angles_at_X_from_M_degrees": [93, 103, 120], "distances_Å": {"M–X": 2.37}, "Bader_charges": {"M": 2.12, "X": 2.43}, "gap_at_Γ_eV": {"r²SCAN+rVV10": 2.51, "PBE0-D3(BJ)": 3.99}}, "products": {"distances_Å": {"M–X": 4.27, "M–Y": 1.47, "Y–H": 5.77, "X–H": 1.48}, "Bader_charges": {"M": 2.96, "X": 2.97, "Y": -0.66, "H": -0.67}, "Y's_neighbours_Å": "Si 1.47", "gap_at_Γ_eV": {"r²SCAN+rVV10": 2.53, "PBE0-D3(BJ)": 4.01}}, "atoms_about_M_in_the_products_Å": "Si(M) 0.00 0.00 0.00; H(Y) -1.35 -0.10 -0.59; N 0.88 -1.42 -0.53; N 0.84 1.32 -0.82; N -0.28 -0.07 1.81; H -2.44 1.34 0.46; Si -0.15 -2.82 -0.67; Si -0.22 -1.84 2.27; N -1.29 -2.72 -1.99; N 3.33 -1.46 0.78; N 3.10 1.28 2.10; Si(X) 3.67 -0.38 2.15; Si 2.24 1.81 3.62; N 2.95 -1.16 3.56; Si 3.80 -3.13 1.27; Si 2.42 -0.06 4.82; H(H) 5.14 -0.32 2.30; N 5.56 -2.95 1.59; H 6.51 1.19 0.69; H 5.71 -2.03 3.93; H 5.78 0.28 4.85", "rates": {"25 °C": {"free_energy_of_reaction_eV": -1.33}, "400 °C": {"free_energy_of_reaction_eV": -0.82}, "900 °C": {"free_energy_of_reaction_eV": -0.13}}}}, {"cell": 1, "atoms_M_and_X": [20, 32], "chosen_for": "being typical", "outcome": "The path has 2 saddles. With the rest of the film held, the reacting atoms have no unstable vibration at the top, so their softest stands in for it, and any rate is rougher.", "over_the_free_gas_and_the_bare_film_eV": {"before the top": {"r²SCAN+rVV10": 1.68, "r²SCAN": 1.78, "rev-vdW-DF2": 1.67, "PBE0-D3(BJ)": 1.5}, "top": {"r²SCAN+rVV10": 2.25, "r²SCAN": 2.37, "rev-vdW-DF2": 2.17, "PBE0-D3(BJ)": 2.28}, "products": {"r²SCAN+rVV10": -0.29, "r²SCAN": -0.2, "rev-vdW-DF2": -0.08, "PBE0-D3(BJ)": -0.32}}, "barrier_eV": {"r²SCAN+rVV10": 0.57, "r²SCAN": 0.59, "rev-vdW-DF2": 0.5, "PBE0-D3(BJ)": 0.79}, "r²SCAN+rVV10": {"zero-point_energies_to_add_eV": {"before the top": 0.2, "top": 0.13, "products": 0.24}, "each_step's_start,_saddle_and_end_over_the_path's_start,_at_the_search's_settings,_eV": [[0.0, 0.57, -0.53], [-0.12, 0.46, -1.96]], "bare_film": {"M's_neighbours_Å": "H 1.46, N 1.73, N 1.80, Si 2.37", "X's_neighbours_Å": "N 1.71, N 1.75, Si 2.33, Si 2.37", "angles_at_X_from_M_degrees": [105, 115, 124], "distances_Å": {"M–X": 2.37}, "Bader_charges": {"M": 2.29, "X": 1.63}, "gap_at_Γ_eV": {"r²SCAN+rVV10": 2.51, "PBE0-D3(BJ)": 3.99}}, "before the top": {"distances_Å": {"M–X": 2.4, "M–Y": 2.33, "Y–H": 0.76, "X–H": 2.25}, "Bader_charges": {"M": 2.3, "X": 1.73, "Y": -0.04, "H": -0.08}, "Y's_neighbours_Å": "H 0.76", "gap_at_Γ_eV": {"r²SCAN+rVV10": 2.32, "PBE0-D3(BJ)": 3.79}}, "top": {"distances_Å": {"M–X": 2.47, "M–Y": 1.92, "Y–H": 0.86, "X–H": 2.67}, "Bader_charges": {"M": 2.44, "X": 1.6, "Y": -0.01, "H": -0.28}, "other_bonds_changed": {"made": {"Si–H(H)": 1}, "parted": {"Si–N": 1}}, "gap_at_Γ_eV": {"r²SCAN+rVV10": 1.82, "PBE0-D3(BJ)": 3.25}}, "products": {"distances_Å": {"M–X": 3.84, "M–Y": 1.46, "Y–H": 2.4, "X–H": 1.45}, "Bader_charges": {"M": 2.89, "X": 2.26, "Y": -0.68, "H": -0.67}, "Y's_neighbours_Å": "Si 1.46", "gap_at_Γ_eV": {"r²SCAN+rVV10": 2.56, "PBE0-D3(BJ)": 4.03}}, "atoms_about_M_at_the_top_Å": "Si(M) 0.00 0.00 0.00; H -0.67 -0.17 1.30; N -0.53 1.58 -0.36; N -0.35 -1.55 -0.80; H(Y) 1.70 -0.88 -0.22; Si(X) 2.20 0.63 0.93; N 1.24 0.54 -2.15; H(H) 2.05 -1.39 -0.81; Si 0.63 1.97 -1.60; Si -0.44 -2.73 0.43; N 0.82 -2.37 1.59; Si -0.31 -2.05 -2.49; N 2.39 -0.27 2.38; N 1.89 2.79 -0.78; N 3.49 0.55 -0.23; Si 3.52 -0.70 -1.35; Si 1.34 0.20 3.66; N 1.50 1.95 3.41; Si 3.53 2.23 -0.62; Si 2.57 2.60 2.13; Si 2.32 -3.21 1.54; N 0.80 -3.46 -2.58; N 2.46 -3.69 -0.16; Si 3.87 -1.00 2.74; Si 3.74 -2.97 -1.09", "rates": {"25 °C": {"log10_prefactor_per_s": 13.9, "log10_rate_once_there_per_s": 4.3, "log10_rate_at_1_bar_per_s": -32.7, "its_range_over_the_methods": [-34.8, -31.4], "free_energy_of_reaction_eV": 0.26}, "400 °C": {"log10_prefactor_per_s": 13.3, "log10_rate_once_there_per_s": 9.1, "log10_rate_at_1_bar_per_s": -10.9, "its_range_over_the_methods": [-11.8, -10.3], "free_energy_of_reaction_eV": 0.77}, "900 °C": {"log10_prefactor_per_s": 13.1, "log10_rate_once_there_per_s": 10.7, "log10_rate_at_1_bar_per_s": -3.5, "its_range_over_the_methods": [-4.0, -3.2], "free_energy_of_reaction_eV": 1.46}}}, "doubts": ["Some of these results are doubtful; see the notes after them."], "notes_on_the_results": {"doubts": ["The path's stretches weren't all joined by saddles' own descents, so it may have a further hump."]}}, {"cell": 3, "atoms_M_and_X": [41, 14], "chosen_for": "a low top", "outcome": "The path has one saddle.", "over_the_free_gas_and_the_bare_film_eV": {"before the top": {"r²SCAN+rVV10": -0.11, "r²SCAN": -0.01, "rev-vdW-DF2": -0.12, "PBE0-D3(BJ)": -0.16}, "top": {"r²SCAN+rVV10": 1.35, "r²SCAN": 1.44, "rev-vdW-DF2": 1.46, "PBE0-D3(BJ)": 1.29}, "products": {"r²SCAN+rVV10": -0.13, "r²SCAN": -0.07, "rev-vdW-DF2": 0.14, "PBE0-D3(BJ)": -0.36}}, "barrier_eV": {"r²SCAN+rVV10": 1.46, "r²SCAN": 1.45, "rev-vdW-DF2": 1.58, "PBE0-D3(BJ)": 1.46}, "r²SCAN+rVV10": {"zero-point_energies_to_add_eV": {"before the top": 0.06, "top": 0.1, "products": 0.2}, "top's_imaginary_wavenumber_with_the_rest_of_the_film_held_per_cm": 1147, "bare_film": {"M's_neighbours_Å": "N 1.74, N 1.78, Si 2.28, Si 2.60", "X's_neighbours_Å": "N 1.83, Si 2.27, Si 2.56, Si 2.60", "angles_at_X_from_M_degrees": [109, 112, 126], "distances_Å": {"M–X": 2.6}, "Bader_charges": {"M": 1.58, "X": 0.91}, "gap_at_Γ_eV": {"r²SCAN+rVV10": 2.65, "PBE0-D3(BJ)": 4.08}}, "before the top": {"distances_Å": {"M–X": 2.6, "M–Y": 3.52, "Y–H": 0.75, "X–H": 4.04}, "Bader_charges": {"M": 1.66, "X": 0.89, "Y": -0.03, "H": 0.02}, "Y's_neighbours_Å": "H 0.75", "gap_at_Γ_eV": {"r²SCAN+rVV10": 2.65, "PBE0-D3(BJ)": 4.07}}, "top": {"distances_Å": {"M–X": 2.92, "M–Y": 1.72, "Y–H": 1.04, "X–H": 1.94}, "Bader_charges": {"M": 2.17, "X": 1.02, "Y": -0.37, "H": -0.21}, "other_bonds_changed": {"made": {"Si(M)–H(H)": 1}}, "gap_at_Γ_eV": {"r²SCAN+rVV10": 2.31, "PBE0-D3(BJ)": 3.67}}, "products": {"distances_Å": {"M–X": 3.38, "M–Y": 1.48, "Y–H": 1.88, "X–H": 1.47}, "Bader_charges": {"M": 2.26, "X": 1.66, "Y": -0.66, "H": -0.67}, "Y's_neighbours_Å": "Si 1.48", "gap_at_Γ_eV": {"r²SCAN+rVV10": 2.77, "PBE0-D3(BJ)": 4.23}}, "atoms_about_M_at_the_top_Å": "Si(M) 0.00 0.00 0.00; H(H) 0.08 -1.67 -0.25; N -1.61 0.47 0.29; H(Y) -0.62 -1.31 -0.92; N 0.73 0.70 -1.42; H -2.18 0.36 -0.56; Si 1.14 1.37 1.50; Si(X) 1.78 -2.27 0.47; Si 2.05 1.84 -1.05; Si -0.27 0.83 -2.84; H -1.52 0.07 -2.61; N 2.74 -2.14 1.99; Si 3.52 -2.01 -0.95; N 0.42 -3.59 2.42; H 0.05 -4.18 -1.35; Si 1.28 -4.50 -0.54; Si 1.86 -2.98 3.26", "rates": {"25 °C": {"log10_prefactor_per_s": 11.0, "log10_rate_once_there_per_s": -13.8, "log10_rate_at_1_bar_per_s": -16.9, "its_range_over_the_methods": [-18.7, -16.0], "free_energy_of_reaction_eV": 0.39}, "400 °C": {"log10_prefactor_per_s": 10.6, "log10_rate_once_there_per_s": -0.3, "log10_rate_at_1_bar_per_s": -4.0, "its_range_over_the_methods": [-4.8, -3.6], "free_energy_of_reaction_eV": 0.9}, "900 °C": {"log10_prefactor_per_s": 10.4, "log10_rate_once_there_per_s": 4.1, "log10_rate_at_1_bar_per_s": 0.4, "its_range_over_the_methods": [0.0, 0.7], "free_energy_of_reaction_eV": 1.59}}}}, {"cell": 3, "atoms_M_and_X": [44, 39], "chosen_for": "being typical", "outcome": "The path has 2 saddles.", "over_the_free_gas_and_the_bare_film_eV": {"before the top": {"r²SCAN+rVV10": -0.11, "r²SCAN": -0.01, "rev-vdW-DF2": -0.12, "PBE0-D3(BJ)": -0.16}, "top": {"r²SCAN+rVV10": 2.74, "r²SCAN": 2.83, "rev-vdW-DF2": 2.74, "PBE0-D3(BJ)": 2.67}, "products": {"r²SCAN+rVV10": 0.76, "r²SCAN": 0.86, "rev-vdW-DF2": 0.89, "PBE0-D3(BJ)": 0.57}}, "barrier_eV": {"r²SCAN+rVV10": 2.85, "r²SCAN": 2.84, "rev-vdW-DF2": 2.86, "PBE0-D3(BJ)": 2.84}, "r²SCAN+rVV10": {"zero-point_energies_to_add_eV": {"before the top": 0.06, "top": 0.09, "products": 0.19}, "top's_imaginary_wavenumber_with_the_rest_of_the_film_held_per_cm": 635, "each_step's_start,_saddle_and_end_over_the_path's_start,_at_the_search's_settings,_eV": [[0.0, 2.68, 2.1], [2.14, 2.85, 0.89]], "bare_film": {"M's_neighbours_Å": "N 1.73, N 1.73, Si 2.27, Si 2.37", "X's_neighbours_Å": "H 1.48, N 1.74, N 1.79, Si 2.37", "angles_at_X_from_M_degrees": [100, 114, 119], "distances_Å": {"M–X": 2.37}, "Bader_charges": {"M": 1.52, "X": 2.06}, "gap_at_Γ_eV": {"r²SCAN+rVV10": 2.65, "PBE0-D3(BJ)": 4.08}}, "before the top": {"distances_Å": {"M–X": 2.37, "M–Y": 5.49, "Y–H": 0.75, "X–H": 5.19}, "Bader_charges": {"M": 1.56, "X": 2.04, "Y": 0.02, "H": -0.04}, "Y's_neighbours_Å": "H 0.75", "gap_at_Γ_eV": {"r²SCAN+rVV10": 2.65, "PBE0-D3(BJ)": 4.07}}, "top": {"distances_Å": {"M–X": 3.01, "M–Y": 1.6, "Y–H": 2.13, "X–H": 2.12}, "Bader_charges": {"M": 1.73, "X": 2.81, "Y": -0.78, "H": -0.51}, "other_bonds_changed": {"made": {"Si(X)–H(Y)": 1}}, "gap_at_Γ_eV": {"r²SCAN+rVV10": 1.96, "PBE0-D3(BJ)": 3.34}}, "products": {"distances_Å": {"M–X": 3.0, "M–Y": 1.55, "Y–H": 2.13, "X–H": 1.5}, "Bader_charges": {"M": 2.0, "X": 2.87, "Y": -0.69, "H": -0.68}, "Y's_neighbours_Å": "Si 1.55", "gap_at_Γ_eV": {"r²SCAN+rVV10": 2.93, "PBE0-D3(BJ)": 4.37}}, "atoms_about_M_at_the_top_Å": "Si(M) 0.00 0.00 0.00; H(Y) 1.14 -1.01 0.52; N 0.98 1.37 -0.15; N -0.14 -0.81 -1.48; Si -1.58 -0.45 1.56; Si 0.47 0.31 -2.68; Si(X) 1.80 -1.68 1.74; N -0.48 -0.39 2.99; Si 0.04 -2.53 -1.75; Si 2.66 1.54 0.35; H(H) 1.44 -3.08 0.20; N 2.24 -0.13 2.62; N -0.99 -3.37 -0.64; H 0.89 -2.52 2.50; N 3.32 -2.22 1.22; H 3.38 -2.79 0.38; Si 2.01 -3.70 -1.52; H 1.52 -4.46 1.48; H 3.40 -3.53 -0.94; Si 4.38 -2.39 2.50; N 3.42 -2.54 4.00", "rates": {"25 °C": {"log10_prefactor_per_s": 11.4, "log10_rate_once_there_per_s": -36.9, "log10_rate_at_1_bar_per_s": -40.2, "its_range_over_the_methods": [-41.7, -39.1], "free_energy_of_reaction_eV": 1.26}, "400 °C": {"log10_prefactor_per_s": 11.1, "log10_rate_once_there_per_s": -10.3, "log10_rate_at_1_bar_per_s": -14.1, "its_range_over_the_methods": [-14.8, -13.6], "free_energy_of_reaction_eV": 1.77}, "900 °C": {"log10_prefactor_per_s": 10.9, "log10_rate_once_there_per_s": -1.4, "log10_rate_at_1_bar_per_s": -5.2, "its_range_over_the_methods": [-5.6, -4.9], "free_energy_of_reaction_eV": 2.45}}}, "doubts": ["Some of these results are doubtful; see the notes after them."], "notes_on_the_results": {"doubts": ["The path's stretches weren't all joined by saddles' own descents, so it may have a further hump."]}}], "run_times": ["r²SCAN+rVV10 relaxation of the film alone, in VASP, 3 runs (124 atoms): 217 to 286 s each on 16 vCPUs (AMD EPYC, Intel Xeon).", "a search for the reaction's paths with the learned potential PET-MAD and D3(BJ), 3 runs (126 atoms): 5,981 to 14,214 s each on 8 vCPUs (AMD EPYC, Intel Xeon).", "r²SCAN+rVV10 search for the saddle and its two sides, in VASP, with the learned potential PET-MAD choosing the steps, 7 runs (126 atoms): 1,532 to 17,295 s each on 16 vCPUs (AMD EPYC, Intel Xeon).", "r²SCAN+rVV10 relaxation of the products, in VASP, with the learned potential PET-MAD choosing the steps, 7 runs (126 atoms): 179 to 558 s each on 16 vCPUs (AMD EPYC, Intel Xeon).", "single points in r²SCAN+rVV10, then rev-vdW-DF2, then r²SCAN, then PBE0-D3(BJ), in VASP, 22 runs (2 to 126 atoms): 162 to 1,994 s each on 16 vCPUs (AMD EPYC, Intel Xeon).", "r²SCAN+rVV10 vibrations of the reacting atoms, by finite differences, in VASP, 26 runs (124 to 126 atoms): 592 to 4,656 s each on 16 vCPUs (AMD EPYC, Intel Xeon).", "r²SCAN+rVV10 single points with no spin, opposed spins and as a triplet, in VASP, 13 runs (126 atoms): 384 to 888 s each on 16 vCPUs (AMD EPYC, Intel Xeon).", "r²SCAN+rVV10 relaxation of the film once the gas is taken out, in VASP, with the learned potential PET-MAD choosing the steps, 7 runs (124 atoms): 165 to 501 s each on 16 vCPUs (AMD EPYC, Intel Xeon).", "r²SCAN+rVV10 relaxation and vibrations of the free gas, in VASP (2 atoms): 198 s on 16 vCPUs (AMD EPYC)."]}